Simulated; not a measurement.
{"material": "amorphous SiO₂/largely crystalline HfO₂ with an oxide layer of 75% Ba and 25% Ge", "family": "dipole layers between amorphous silica and largely crystalline hafnia", "design": {"dopant": "Ba", "codopant": "Ge", "share": 25}, "added_cations_1e14_per_cm2": {"Ba": 5.44, "Ge": 1.81}, "method": "Learned potentials made this structure. NEP89 quenched the two films, and PET-MAD relaxed them, and then, with every mass set to 25 u, melted the middle of the stack at 5000 K, held it at 3200 K for 4.5 ps, cooled it to 1400 K in 9 ps and then to 100 K, and relaxed it. r²SCAN at 500 eV (PAW, Γ point, dipole correction) then relaxed it for up to 12 steps, towards 0.12 eV/Å. Atoms tagged 0 stayed where the potentials put them, and those tagged 2 moved as one body. The undoped stacks' and crystalline oxides' values were calculated beforehand in the DFT code, with the same PAW files. A threshold shift is the vacuum step of a blank, which is the same stack with a layer of HfO₂, less this stack's.", "check_against_measurements": "This method missed its check: for six elements, differences between mean shifts were 0.32 V off, where 0.25 was allowed and predicting no change gives 0.44. That supports a large change's direction, and not its size. The other quantities are unchecked. No measured shift was compared for Ba. No measured shift was compared for Ge.", "limits": "There is no silicon channel, gate metal or fixed charge, and the layer was put at the interface by hand. The potentials have no explicit long-range electrostatics. PET-MAD's energies favour large dipoles more than r²SCAN's do, so it probably exaggerates differences between layers. The slab's free faces can set its gap. The melt's height is fixed by an assumed volume for each oxide, which the added thickness mostly repeats.", "note": "This is one small glass. Its step scatters from glass to glass by 0.6 to 1.2 V, depending on the layer, so only the mean of many is a prediction. A state's shares are as the DFT code divides it among the atoms, and another division would give other shares.", "zero_of_the_shifts": "The blank only adds HfO₂ to HfO₂, which should shift nothing, yet its vacuum step lies 0.26 ± 0.05 V from that of the stack with no layer, for an unknown cause. So the zero of these shifts is unsure by about that much, and those from the blank were mostly more negative than the measured ones.", "threshold_shift_of_all_cells_V": {"mean": -1.152, "standard_error": 0.093, "cells": 126, "mean_from_the_stack_with_no_layer": -0.889}, "r2SCAN": {"vacuum_step_hafnia_less_silica_eV": 0.216, "slab_gap_eV": 3.559, "highest_filled_state_shares": {"O": 0.96, "Si": 0.0, "Hf": 0.04, "Ge": 0.0, "Ba": 0.0}, "lowest_empty_state_shares": {"O": 0.64, "Si": 0.18, "Hf": 0.02, "Ge": 0.14, "Ba": 0.02}, "threshold_shift_V": -1.1, "largest_force_left_eV_per_angstrom": 0.058, "dopants": {"Ba": {"effective_coordination_number": 6.32, "oxygen_bond_angstrom": 2.77, "share_of_its_oxygens_on_Si": 0.36, "share_of_its_oxygens_on_Hf": 0.67}, "Ge": {"effective_coordination_number": 3.96, "oxygen_bond_angstrom": 1.759, "share_of_its_oxygens_on_Si": 0.38, "share_of_its_oxygens_on_Hf": 0.38}}, "Si_O_Si_bridges": 43, "oxygens_on_one_Si": 10, "O_O_bonds": 0}, "structure_from_the_learned_potentials": {"cell_angstrom": [10.5, 10.5, 29.0], "elements": "O Si O O O O Si O O O Si O O Si O O Si Si Si O O Si O O O Si Si O Si O O O Si O O Si Si O O Si O Si O Si O O O O Si Si O O Si O O Si O O Si O O O O O O O Si O O O Si O O O Hf O O O O O Hf O O Hf O O Hf O O O Hf O O O Hf O O O Hf O Hf O O O O O O O O O O O Hf O O Hf Hf Hf O O Hf O O Hf Hf Hf Hf Hf Hf Hf O O O Hf Hf Hf O O O O O O Hf O O O O O O O Ge O Ba Ba Ba Ba O O O Ba Ba Ge", "tags": "010010001011001101110100101100110100100110001000000100100001011101101111112212221112112212212112212111222112122222112122222121222111111121111212111111111111111111", "positions_angstrom": [[7.891, 5.193, 6.175], [2.243, 1.764, 11.7], [6.822, 0.282, 7.905], [1.609, 0.13, 7.856], [2.729, 3.341, 11.75], [0.536, 1.276, 5.734], [8.693, 3.921, 6.84], [8.406, 7.182, 7.877], [3.633, 8.771, 11.934], [0.491, 7.145, 7.769], [8.862, 4.687, 9.93], [7.742, 1.9, 9.711], [2.058, 3.404, 5.226], [9.74, 7.282, 8.815], [9.811, 6.03, 9.936], [7.216, 9.19, 9.832], [4.563, 2.6, 8.114], [2.98, 1.266, 16.752], [2.569, 7.536, 11.579], [3.036, 4.967, 9.591], [5.439, 8.671, 7.609], [9.248, 1.799, 10.239], [3.94, 5.146, 5.087], [1.858, 6.798, 5.496], [2.788, 7.463, 9.914], [4.308, 0.776, 5.785], [5.961, 5.782, 10.817], [1.602, 1.764, 17.48], [6.03, 9.64, 8.759], [7.02, 7.79, 5.702], [5.843, 9.984, 12.162], [3.6, 0.834, 11.876], [7.302, 1.797, 8.171], [9.712, 8.62, 9.732], [4.41, 7.724, 5.341], [0.564, 7.515, 6.173], [8.624, 9.387, 10.666], [9.622, 7.086, 5.545], [4.414, 2.258, 5.037], [3.718, 3.921, 10.606], [1.765, 1.485, 10.158], [1.221, 1.483, 8.658], [6.127, 2.892, 8.212], [3.434, 6.524, 5.823], [7.447, 5.175, 10.526], [3.928, 3.719, 7.16], [5.436, 10.142, 5.428], [4.317, 1.161, 7.377], [8.194, 6.815, 6.296], [3.628, 3.622, 5.571], [8.135, 2.38, 6.887], [6.079, 6.914, 11.984], [0.884, 2.815, 6.155], [3.536, 6.479, 7.433], [10.109, 1.526, 8.908], [1.424, 10.497, 6.234], [8.848, 4.271, 8.4], [2.868, 0.084, 5.497], [5.616, 8.594, 5.992], [9.496, 3.385, 10.789], [0.703, 9.109, 5.915], [8.318, 8.671, 12.143], [2.9, 6.186, 12.387], [4.795, 10.046, 9.756], [10.112, 3.799, 6.066], [4.058, 2.646, 9.638], [3.626, 6.382, 9.048], [1.507, 2.741, 7.671], [5.225, 6.417, 9.509], [9.189, 0.384, 11.074], [4.424, 10.053, 11.347], [1.118, 8.027, 12.076], [2.739, 10.187, 16.356], [7.743, 3.37, 15.041], [10.162, 0.575, 22.434], [8.414, 9.959, 22.147], [10.227, 1.123, 20.294], [6.662, 9.637, 23.959], [8.413, 7.235, 21.955], [8.41, 1.986, 21.948], [8.668, 5.079, 19.016], [2.137, 3.313, 19.546], [8.02, 8.522, 16.654], [4.911, 8.49, 23.536], [9.707, 10.192, 15.322], [6.161, 6.034, 15.334], [1.411, 8.491, 23.54], [1.41, 4.713, 22.15], [5.513, 6.632, 17.979], [4.911, 9.96, 22.144], [8.411, 3.236, 23.534], [3.704, 7.68, 16.098], [8.412, 4.71, 22.147], [9.53, 6.792, 14.713], [7.977, 8.039, 20.083], [3.163, 1.944, 23.903], [3.166, 7.195, 23.912], [10.157, 5.483, 20.392], [6.662, 5.824, 22.438], [0.977, 9.842, 18.452], [8.702, 8.537, 14.876], [8.936, 1.108, 17.647], [4.909, 4.712, 22.148], [6.658, 7.196, 23.907], [6.66, 1.944, 23.901], [4.187, 1.305, 17.912], [10.448, 4.567, 18.082], [4.908, 7.237, 21.952], [3.63, 8.552, 19.037], [4.909, 1.986, 21.947], [10.158, 1.943, 23.906], [1.411, 9.961, 22.147], [3.161, 0.575, 22.432], [1.408, 7.239, 21.957], [8.644, 9.729, 19.327], [8.363, 1.393, 19.577], [8.413, 8.489, 23.538], [1.426, 5.138, 19.493], [3.16, 9.637, 23.96], [1.408, 1.988, 21.95], [4.91, 3.236, 23.533], [10.163, 9.636, 23.963], [10.159, 7.194, 23.916], [10.44, 6.118, 16.563], [10.161, 5.826, 22.441], [1.563, 1.374, 19.508], [1.41, 3.239, 23.536], [6.663, 0.573, 22.432], [3.16, 5.827, 22.44], [5.667, 7.787, 16.412], [6.104, 8.688, 19.962], [3.438, 2.14, 15.491], [6.448, 0.84, 20.07], [4.853, 7.064, 19.762], [9.652, 9.681, 17.544], [4.915, 10.236, 19.126], [6.66, 4.385, 23.961], [6.81, 6.069, 20.257], [1.672, 6.476, 17.95], [7.832, 3.3, 19.296], [0.963, 5.006, 15.356], [10.161, 4.384, 23.963], [2.262, 8.463, 17.451], [3.159, 4.385, 23.963], [5.606, 9.622, 17.346], [6.685, 8.59, 14.325], [3.228, 0.561, 20.253], [3.31, 5.791, 20.242], [1.161, 1.482, 12.806], [8.388, 5.283, 16.953], [6.581, 8.457, 12.59], [8.989, 7.127, 18.722], [1.652, 9.787, 13.963], [3.63, 4.938, 15.037], [10.165, 2.557, 15.77], [6.066, 1.415, 15.81], [5.753, 3.764, 16.916], [0.408, 8.168, 16.503], [5.062, 4.521, 11.304], [0.367, 5.62, 12.786], [5.001, 3.373, 19.512], [6.995, 4.62, 16.016]]}, "structure_after_r2SCAN": {"cell_angstrom": [10.5, 10.5, 29.0], "elements": "O Si O O O O Si O O O Si O O Si O O Si Si Si O O Si O O O Si Si O Si O O O Si O O Si Si O O Si O Si O Si O O O O Si Si O O Si O O Si O O Si O O O O O O O Si O O O Si O O O Hf O O O O O Hf O O Hf O O Hf O O O Hf O O O Hf O O O Hf O Hf O O O O O O O O O O O Hf O O Hf Hf Hf O O Hf O O Hf Hf Hf Hf Hf Hf Hf O O O Hf Hf Hf O O O O O O Hf O O O O O O O Ge O Ba Ba Ba Ba O O O Ba Ba Ge", "tags": "010010001011001101110100101100110100100110001000000100100001011101101111112212221112112212212112212111222112122222112122222121222111111121111212111111111111111111", "positions_angstrom": [[7.891, 5.193, 6.175], [2.276, 1.741, 11.695], [6.822, 0.282, 7.905], [1.609, 0.13, 7.856], [2.77, 3.315, 11.741], [0.536, 1.276, 5.734], [8.693, 3.921, 6.84], [8.406, 7.182, 7.877], [3.724, 8.715, 11.839], [0.491, 7.145, 7.769], [8.896, 4.688, 9.927], [7.752, 1.913, 9.704], [2.058, 3.404, 5.226], [9.74, 7.282, 8.815], [9.83, 6.039, 9.919], [7.228, 9.178, 9.81], [4.563, 2.6, 8.114], [3.62, 0.83, 16.301], [2.67, 7.476, 11.434], [3.045, 4.94, 9.552], [5.439, 8.671, 7.609], [9.26, 1.804, 10.222], [3.94, 5.146, 5.087], [1.858, 6.798, 5.496], [2.856, 7.508, 9.777], [4.308, 0.776, 5.785], [5.995, 5.728, 10.77], [2.213, 1.328, 16.963], [6.03, 9.64, 8.759], [7.02, 7.79, 5.702], [5.895, 9.97, 12.15], [3.616, 0.795, 11.824], [7.302, 1.797, 8.171], [9.747, 8.664, 9.649], [4.41, 7.724, 5.341], [0.564, 7.515, 6.173], [8.662, 9.395, 10.599], [9.622, 7.086, 5.545], [4.414, 2.258, 5.037], [3.744, 3.93, 10.6], [1.747, 1.496, 10.162], [1.221, 1.483, 8.658], [6.127, 2.892, 8.212], [3.434, 6.524, 5.823], [7.488, 5.153, 10.515], [3.928, 3.719, 7.16], [5.436, 10.142, 5.428], [4.317, 1.161, 7.377], [8.194, 6.815, 6.296], [3.628, 3.622, 5.571], [8.135, 2.38, 6.887], [6.087, 6.915, 11.865], [0.884, 2.815, 6.155], [3.536, 6.479, 7.433], [10.105, 1.517, 8.879], [1.424, 10.497, 6.234], [8.848, 4.271, 8.4], [2.868, 0.084, 5.497], [5.616, 8.594, 5.992], [9.549, 3.378, 10.753], [0.703, 9.109, 5.915], [8.389, 8.604, 12.024], [3.131, 6.082, 12.057], [4.817, 10.076, 9.737], [10.112, 3.799, 6.066], [4.047, 2.639, 9.627], [3.668, 6.347, 9.02], [1.507, 2.741, 7.671], [5.27, 6.318, 9.435], [9.199, 0.384, 11.045], [4.477, 10.038, 11.326], [1.23, 7.887, 11.985], [3.402, 9.733, 15.976], [8.269, 3.061, 14.479], [10.786, 0.109, 21.912], [9.038, 9.492, 21.625], [10.834, 0.696, 19.793], [7.286, 9.17, 23.437], [9.037, 6.769, 21.433], [9.034, 1.519, 21.426], [9.221, 4.602, 18.567], [2.732, 2.865, 19.0], [8.572, 8.103, 16.255], [5.535, 8.023, 23.014], [10.099, 9.765, 14.87], [6.792, 5.758, 14.828], [2.035, 8.025, 23.018], [2.035, 4.246, 21.628], [6.065, 6.112, 17.501], [5.535, 9.494, 21.623], [9.035, 2.77, 23.012], [4.222, 7.213, 15.69], [9.036, 4.244, 21.626], [9.941, 6.459, 14.385], [8.62, 7.581, 19.558], [3.787, 1.478, 23.382], [3.79, 6.729, 23.39], [10.74, 5.013, 19.896], [7.286, 5.358, 21.917], [1.563, 9.452, 18.011], [9.052, 8.17, 14.416], [9.536, 0.702, 17.178], [5.533, 4.245, 21.626], [7.282, 6.73, 23.385], [7.285, 1.478, 23.38], [4.835, 0.913, 17.436], [11.009, 4.132, 17.609], [5.532, 6.77, 21.43], [4.241, 8.103, 18.607], [5.533, 1.519, 21.426], [10.782, 1.477, 23.385], [2.035, 9.494, 21.625], [3.785, 0.109, 21.911], [2.032, 6.772, 21.436], [9.249, 9.295, 18.841], [8.965, 0.951, 19.106], [9.037, 8.022, 23.016], [2.013, 4.678, 19.014], [3.784, 9.171, 23.438], [2.032, 1.522, 21.428], [5.534, 2.77, 23.012], [10.787, 9.169, 23.441], [10.783, 6.727, 23.394], [10.913, 5.807, 16.202], [10.785, 5.36, 21.92], [2.155, 0.902, 19.0], [2.034, 2.772, 23.014], [7.287, 0.107, 21.91], [3.784, 5.36, 21.918], [6.158, 7.394, 16.017], [6.746, 8.214, 19.446], [4.038, 1.654, 14.992], [7.068, 0.372, 19.598], [5.457, 6.61, 19.274], [10.214, 9.27, 17.054], [5.529, 9.799, 18.688], [7.285, 3.918, 23.44], [7.467, 5.601, 19.726], [2.224, 6.062, 17.514], [8.37, 2.829, 18.77], [1.427, 4.688, 14.976], [10.785, 3.917, 23.442], [2.835, 8.036, 17.06], [3.783, 3.918, 23.442], [6.189, 9.218, 16.909], [6.932, 8.459, 14.175], [3.835, 0.117, 19.739], [3.922, 5.32, 19.729], [1.22, 1.479, 12.824], [8.907, 4.816, 16.518], [6.644, 8.42, 12.478], [9.657, 6.668, 18.193], [1.97, 9.622, 13.821], [4.099, 4.533, 14.902], [10.672, 2.29, 15.375], [6.663, 1.024, 15.308], [6.229, 3.422, 16.313], [1.02, 7.82, 16.064], [5.145, 4.432, 11.251], [0.717, 5.248, 12.573], [5.578, 2.939, 19.027], [7.528, 4.282, 15.49]]}, "run_times": ["melt and quench of 2 cells with the learned potential PET-MAD, 64 runs (162 atoms): 2,371 to 5,927 s each on 4 vCPUs (AMD EPYC, Intel Xeon).", "r²SCAN relaxation, 126 runs (162 atoms): 121 to 983 s each on 16 vCPUs (AMD EPYC, Intel Xeon).", "HSE06 single point, 4 runs (162 atoms): 377 to 1,024 s each on 16 vCPUs (AMD EPYC, Intel Xeon).", "r²SCAN relaxation (162 atoms): 635 s on 16 vCPUs (AMD EPYC)."]}